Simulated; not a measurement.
{"material": "amorphous Zr₉₅Ti₅ oxide", "nominal_atomic_percent": {"O": 66.67, "Ti": 1.67, "Zr": 31.67}, "how_its_cells_were_made": "The learned potential PET-MAD-S 1.6 cooled 6 melts of about 99 atoms (starting temperature 3500 to 3800 K) at 78 to 240 K/ps, with its pressure corrected to DFT's, to 45% of their starting temperature, and then to 300 K in a few ps. VASP, in r²SCAN+rVV10 without spin, then relaxed each glass's atoms and volume at 0 K. Springs kept the hot anions from pairing. So fast a quench leaves more disorder than a real glass has, and the composition may really crystallise or unmix.", "cell": "Number 3 of 6. One cell's values scatter about the glass's.", "atoms_in_the_cell": {"O": 66, "Ti": 2, "Zr": 31}, "structure": {"method": "A learned potential's quench, last relaxed in r²SCAN+rVV10 by our DFT code.", "cubic_cell_side_angstrom": 10.642, "positions_angstrom": {"O": [[9.8, 4.09, 0.59], [1.03, 7.42, 5.49], [2.36, 2.25, 6.01], [5.08, 10.3, 2.54], [2.38, 0.68, 8.15], [3.76, 6.93, 7.13], [7.41, 9.81, 1.12], [2.48, 9.29, 2.88], [6.92, 5.07, 7.85], [4.1, 4.25, 6.04], [6.99, 9.27, 4.18], [9.48, 6.02, 5.9], [8.74, 0.36, 6.89], [10.3, 6.7, 0.68], [5.79, 3.95, 4.29], [10.6, 1.08, 8.88], [2.4, 8.36, 0.22], [1.74, 6.36, 8.82], [10.36, 2.56, 6.35], [1.06, 5.0, 6.58], [6.53, 9.74, 7.93], [5.03, 8.23, 0.6], [7.99, 4.03, 5.65], [2.88, 0.6, 0.13], [6.79, 7.32, 6.45], [4.34, 5.32, 9.08], [4.68, 7.24, 3.06], [5.83, 7.51, 8.94], [10.55, 9.62, 10.29], [9.67, 7.1, 3.59], [4.47, 3.12, 0.01], [1.46, 6.82, 3.1], [1.23, 10.45, 5.31], [2.7, 5.9, 0.57], [5.64, 0.61, 10.15], [5.18, 5.25, 1.12], [9.09, 8.14, 7.24], [6.6, 1.78, 5.77], [4.57, 9.63, 5.55], [1.61, 3.72, 0.96], [8.29, 2.83, 8.09], [9.58, 4.44, 3.2], [9.22, 1.65, 1.17], [8.12, 0.55, 9.52], [3.67, 2.55, 2.37], [3.94, 1.2, 4.41], [7.8, 7.45, 1.54], [9.43, 1.89, 3.85], [1.35, 3.86, 3.85], [6.94, 6.59, 3.73], [0.74, 9.04, 7.98], [2.75, 3.29, 8.57], [0.1, 3.69, 8.89], [3.68, 4.93, 3.08], [10.35, 9.51, 2.37], [3.69, 9.03, 8.67], [7.17, 4.37, 2.27], [7.27, 2.88, 10.55], [8.26, 8.49, 9.66], [4.72, 0.86, 7.44], [9.68, 5.91, 8.51], [6.83, 1.61, 2.99], [1.35, 1.3, 2.69], [7.62, 5.66, 10.3], [5.66, 2.89, 8.29], [9.55, 9.39, 4.89]], "Ti": [[3.52, 4.12, 1.27], [5.61, 5.38, 3.02]], "Zr": [[8.63, 5.59, 1.54], [5.16, 8.33, 7.01], [0.69, 8.77, 3.92], [3.11, 0.35, 6.16], [6.88, 1.12, 7.81], [3.25, 3.23, 4.33], [9.41, 8.64, 0.96], [2.97, 7.42, 2.03], [7.79, 6.84, 8.4], [3.8, 7.22, 9.66], [6.1, 3.83, 6.45], [9.29, 2.44, 9.85], [6.24, 8.38, 2.46], [0.36, 5.64, 4.41], [9.44, 4.26, 7.12], [7.82, 3.24, 3.82], [3.11, 0.52, 2.17], [1.84, 9.81, 9.6], [6.06, 4.4, 9.88], [0.75, 5.25, 10.38], [8.32, 7.71, 5.04], [7.18, 1.22, 1.03], [9.99, 0.7, 5.34], [2.98, 5.09, 7.5], [9.44, 9.86, 8.48], [0.13, 2.8, 2.31], [4.03, 1.68, 9.21], [6.31, 9.31, 9.98], [0.33, 7.12, 7.32], [1.17, 2.32, 7.75], [5.83, 0.32, 4.33]]}}, "density": {"method": "The volume that VASP's r²SCAN+rVV10 gave after the learned potential's quench.", "known_error": "It was 4% from the measured density (root mean square) in 45 oxide glasses and dense films.", "g_per_cm3": 5.48}, "thermal_conductivity": {"method": "Calculated by the harmonic theory of Allen and Feldman, in r²SCAN+rVV10 without spin, by our plane-wave PAW DFT code. That relaxed the cell's atoms again at its volume, to 0.003 eV/Å, and found its force constants by perturbation theory, at 500 eV and Γ. They were interpolated to 4×4×4 wavevectors, with the long-ranged forces of the Born charges. A mode's diffusivity sums its couplings to the others by the heat flux, and we gave that sum's delta function a Gaussian's standard deviation of 1.2 meV, which is four spacings of the lower half of the modes. The modes have Bose–Einstein statistics, and the structure is frozen at every temperature. Anharmonicity, the long free paths of sound waves, any electrons' heat and a film's interfaces are left out.", "known_error": "It usually reads low, and it failed its check on films. For about 55 bulk oxide glasses at room temperature, it gave a median 0.8 of the measured value, and 0.65 to 1.1 for eight in ten. About a quarter of those were measured as diffusivities, which we multiplied by our own heat capacities. For 19 oxide and nitride films the median was 0.8 too, but that range was 0.5 to 1.6, and it predicted the changes between one laboratory's films no better than assuming none. In–Zn and In–Ga–Zn oxides read 0.45 to 0.75, and no oxide of Hf or Zr could be checked. Other temperatures are nearly unchecked, and the cold values can be much lower still, as Si₃N₄'s was at 100 K.", "at_300_k_w_per_m_k": 1.09, "along_x_y_and_z_at_300_k_w_per_m_k": [1.15, 1.14, 0.986], "by_temperature_w_per_m_k": {"100 K": 0.513, "150 K": 0.743, "200 K": 0.906, "250 K": 1.02, "300 K": 1.09, "400 K": 1.19, "500 K": 1.24, "600 K": 1.27}}, "dielectric_response": {"method": "Perturbation theory in r²SCAN+rVV10 by our DFT code, on a shifted 2×2×2 mesh, with the ions' part from the harmonic modes at Γ. One soft mode can dominate that part in a cell.", "known_error": "These weren't themselves checked against measurements. In 356 oxide cells both constants were a median 2% above those of a method in VASP, whose static constant erred by about 25% against measured oxides. That one was 1.6 to 1.8 times too high for five of nine films with much La or Zr, and only 0.4 to 0.6 of the four highest measured constants, those of Nb₂O₅, SrTa₂O₆, LaLuO₃ and a bismuth borate.", "electronic_dielectric_constant": 4.88, "static_dielectric_constant": 24.6, "mean_born_charges_e": {"O": -2.62, "Ti": 4.84, "Zr": 5.26}}, "notes_on_the_results": {"remarks": ["1 of the 6 melts showed Bragg peaks at first, and ended amorphous only when cooled again, faster."]}, "run_times": ["r²SCAN+rVV10 relaxation, perturbation theory with a field and Allen–Feldman sums in our DFT code (99 atoms): 366 s on 16 vCPUs (AMD EPYC)."]}